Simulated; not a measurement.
{"formula": "CePt2", "space_group": "Fd-3m", "property": "relaxed structure and ground state", "method": {"name": "PBEsol", "program": "dft", "in_general": "The crystal is relaxed with density functional theory in a plane-wave PAW code, using PBEsol, a GGA functional, with spin. DFT starts from a learned potential's guess (PET-MAD or PET-OMat) where that lies near the starting structure, and from the starting structure too where the guess goes far. A few collinear magnetic orders are tried wherever a moment survives, and the relaxation keeps the starting symmetry unless such an order lowers it. All this is at 0 K, for perfectly ordered crystals, without zero-point energy, spin–orbit coupling, a Hubbard U or long-range dispersion forces."}, "notes": ["Ce's 4f electrons are in the valence. Functionals often place such levels poorly, and we haven't tested PBEsol on them."], "caution": "Some of these results are doubtful; see the notes after them.", "structure": {"origin_choice": 2, "cell": {"a": 7.646}, "sites": [["Ce", "8a", 0.125, 0.125, 0.125], ["Pt", "16d", 0.5, 0.5, 0.5]], "relaxed_in": "PBEsol", "starting_structure": "a calculated one from the Materials Project", "before_relaxation": {"space_group": "Fd-3m", "origin_choice": 2, "cell": {"a": 7.762}, "sites": [["Ce", "8a", 0.125, 0.125, 0.125], ["Pt", "16d", 0.5, 0.5, 0.5]]}}, "values": {"volume_Å3_per_atom": 18.62, "density_g_per_cm3": 15.76, "formation_energy_eV_per_atom": -0.969, "band_gap_eV": 0.0, "magnetic_order": "ferromagnetic", "net_spin_moment_μB_per_formula_unit": 0.61, "largest_atomic_spin_moment_μB": 0.59}, "notes_on_the_results": {"notes": ["Relaxed CePt₂: space group Fd-3m, 6 atoms in the primitive cell, 18.62 Å³ per atom, 15.76 g/cm³", "Neighbours: Ce has 12 Pt at 3.17 Å and 4 Ce at 3.31 Å. Pt has 6 Pt at 2.70 Å and 6 Ce at 3.17 Å [icosahedron].", "Formation energy: −0.969 eV per atom, from fcc Ce (space group Fm-3m) and fcc Pt (space group Fm-3m).", "Magnetism: undecided, since the lowest states are too close to rank with confidence. One has opposed spins and no net moment, and the results here are for another, which is ferromagnetic, with a net moment of 0.61 μB per formula unit (μ₀M = 0.128 T). The moments within atomic spheres, whose radii are about 0.4 of each atom's shortest bond and so grow with it, are Ce 0.59 μB. DFT often gives a metal weak moments that the real one lacks, so these may not be real.", "This is the lowest state found from six collinear starts. On the structure relaxed from parallel spins, rougher runs with fewer k-points give the states these energies in meV per Ce, by the share of Ce–Ce pairs that are opposed: parallel, 0; 1/4 at 3.31 Å (0.5 μB on Ce), +3.1; half at 3.31 Å (0.3 μB on Ce), +5.4; no moments, +6.0. With the full k-points, and relaxed only where that promised a gain, the best other state lies 3.2 meV per Ce higher.", "Band gap (PBEsol): none, so it is a metal. The density of states at the Fermi level, averaged over about 0.1 eV, is 2.29 per eV per atom. Its spin polarisation is 72%, in favour of the majority spin."]}, "run_times": {"this_calculation": ["PBEsol single point, 26 runs: from 2 s (6 atoms, 7×7×7 k-mesh, light settings) to 2.9 min (12 atoms, 256 k-points, spin-polarised, light settings) on 4 vCPUs, summing to 17 min.", "PBEsol single point, 12 runs (spin-polarised): from 22 s to 93 s (both of those: 12 atoms, 512 k-points) on 16 vCPUs, summing to 9.7 min.", "PBEsol relaxation, 2 runs (6 atoms, 7×7×7 k-mesh, spin-polarised, 5 steps): 37 to 44 s each on 4 vCPUs (AMD EPYC).", "PBEsol single point with band energies (6 atoms, 1,024 k-points, bands at 72 k-points, spin-polarised): 42 s on 4 vCPUs (AMD EPYC).", "PBEsol single point with band energies (6 atoms, 1,024 k-points, bands at 72 k-points, spin-polarised): 35 s on 16 vCPUs (AMD EPYC).", "Together these used 4.0 vCPU-hours."]}}